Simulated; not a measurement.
{"formula": "TbSF", "space_group": "P4/nmm", "property": "point defect", "of": {"defect": "S on F's site"}, "method": {"name": "HSE06 supercell at one k-point, with the atoms held where r²SCAN left them after a search in PBEsol, and corrected for its size", "program": "VASP 6.6.1, with our DFT code for the band gap and the permittivities, our DFT code for the step to the valence-band top, and pydefect 0.10.1 for the correction", "known_error": "This sort of defect wasn't checked systematically, but donors' levels deeper than 0.1 eV were 0.3 eV from measured ones on average, and anion vacancies' 0.5 eV; it binds localised holes less deeply than our study in r²SCAN, by up to 2 eV in the widest gaps. Any check of this hybrid's levels against measurement, here or in the notes, used r²SCAN's step from the supercell's highest filled level to the valence-band top. None was repeated with the hybrid's own step, which is used here. That step is calculated in our DFT code, and is taken to be the same in VASP."}, "notes": ["Charges from +1 to −1 were calculated, in a supercell of 48 atoms whose images lie 10.2 Å apart. There, at one mean-value k-point, away from Γ, VASP relaxed nine defect structures with PBEsol, and then, with r²SCAN, the best at each charge that the defect held. A relaxation stops, often at its first step in the second functional, once it is predicted to gain under 4 meV more in the first or 8 meV in the second, and that gain is counted. One that runs out of steps may have up to 50 meV left. The size correction (after Kumagai and Oba) uses a static permittivity of 13.9 to 15.7 by axis.", "A real Tb ion may take a hole itself, and turn tetravalent, so a state or level that has holes on other atoms may not be real.", "Only the nearest neighbours are listed, so longer bonds may be left out.", "The remaining notes are on the crystal's structure and ground state.", "Tb is calculated as trivalent, with its 4f electrons held in the core, so their moment and levels are left out. Its PAW file is pslibrary's, regenerated with an added f projector that was set by agreement with VASP.", "Tb's filled 4f level can really lie above the anions' bands, and narrow the gap greatly.", "The gap in r²SCAN is typically 20 to 30% too narrow, by our tests."], "structure": {"origin_choice": 2, "cell": {"a": 3.791, "c": 6.813}, "sites": [["Tb", "2c", 0.25, 0.25, 0.2265], ["S", "2c", 0.25, 0.25, 0.6459], ["F", "2a", 0.75, 0.25, 0]], "relaxed_in": "r²SCAN", "starting_structure": "a measured one from the Crystallography Open Database"}, "values": {"host_band_gap_eV": 2.17, "stable_charges": [1, -1], "transition_levels": [{"charges": "+1/-1", "above_valence_band_eV": 0.9, "below_conduction_band_eV": 1.27}]}, "ground_state": {"method": "r²SCAN", "program": "our DFT code", "energy_above_hull_meV_per_atom": 0, "magnetic_order_without_4f_moments": "none"}, "notes_on_the_results": {"notes": ["VASP then ran HSE06 on four of the defect's structures and on the perfect cell, with the atoms held. Those are the states that were stable in r²SCAN or might become so, and the hybrid hasn't tested any other charge. The valence-band top is the perfect cell's highest level, moved by HSE06's own step from its k-point to the true top, and the gap of 2.2 eV is HSE06's by our DFT code. The 4f electrons of Tb are held in the core, so any band edge, level or trapping that they would bring is left out. The step from the perfect cell's highest filled level to the valence-band top is 0.28 eV, by two HSE06 runs in our DFT code on r²SCAN's structures: the perfect supercell at its one k-point, and the crystal's own cell on a k-mesh. Having only one k-point shifts that level, usually downwards through the exact exchange, and counting the step from it cancels that error.", "As the Fermi level rises through the gap, the defect's charge goes from +1 to −1. (+1/−1) lies 0.90 eV above the valence-band top and 1.27 eV below the conduction-band bottom. It takes more than one electron at once (negative U), and there the charge 0 lies 0.32 eV higher.", "Counting from the valence-band top, the study from r²SCAN's energies, in the same gap, has (+1/0) at 0.88 eV; (0/−1) at 0.89 eV. That study's energy at a charge of 0 isn't plain r²SCAN's, whose self-interaction tends to spread a carrier. The trapped hole's energy is taken from its orbital, as calculated in the same structure without that carrier. That study's figures are by VASP.", "At a charge of −1, it has 4 Tb at 2.58 Å, 4 F at 2.84 Å and 4 S at 3.14 Å, where F had 4 Tb at 2.44 Å, 4 F at 2.68 Å and 4 S at 3.07 Å. At a charge of +1, it has 1 S at 2.10 Å, 3 Tb at 2.61 to 2.64 Å and 2 F at 2.66 Å, where F had 4 Tb at 2.44 Å and 4 F at 2.68 Å (of which 1 Tb is now 3.20 Å away and 2 F are now 3.11 Å away), and lies 0.7 Å off the site.", "With self-interaction taken out, the study in r²SCAN traps a hole 0.89 eV from the valence-band top, at a charge of 0. Methods can differ by half an eV or more on such a carrier, even on one structure."]}, "run_times": {"this_property": ["Our DFT code, r²SCAN single point (6 atoms, 100 k-points): 4 s on 4 vCPUs (AMD EPYC).", "Our DFT code, HSE06 single point (6 atoms, 108 k-points): 9 s on 16 vCPUs (AMD EPYC).", "Our DFT code, r²SCAN single point with band energies (6 atoms, 216 k-points, bands at 4 k-points): 4 s on 4 vCPUs (AMD EPYC).", "Our DFT code, r²SCAN DFPT Γ-point phonons, permittivity and Born charges with their ground state (6 atoms, 150 k-points, 600-point k-mesh for the field's response in a reduced basis, 1,568-point k-mesh for the sum of the electric susceptibility): 98 s on 4 vCPUs (AMD EPYC).", "pydefect, finite-size charge corrections, 16 runs: 2 to 4 s each on 4 vCPUs, summing to 46 s.", "Our DFT code, HSE06 single point of the perfect supercell for the step to the valence-band top (48 atoms, 1 k-point): 25 s on 16 vCPUs (Intel Xeon).", "Our DFT code, HSE06 single point with band edges for the step to the valence-band top (6 atoms, 196 k-points): 19 s on 16 vCPUs (Intel Xeon).", "Its runs, timed or not, include those on the perfect crystal, and the semilocal search for the defect's structures."]}}